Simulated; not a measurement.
{"formula": "Al8SiO14", "space_group": "Pmc2_1", "property": "vacancy", "of": {"defect": "Si vacancy", "charge": 0}, "method": {"name": "r²SCAN supercell, relaxed in a fixed cell", "program": "dft", "known_error": "In 25 pure metals the vacancy's energy was 0.3 eV from the measured one on average and up to 1.1 eV off, and five vacancies other than O's in compounds with a gap were 0.2 to 1.1 eV too low; no alloy or metallic compound was checked, and of magnetic compounds only two oxides, whose O vacancies were 0.3 and 0.9 eV too high."}, "notes": ["Only the neutral defect was calculated, though in a crystal with a gap a charged one may cost less.", "The remaining notes are on the crystal's structure and ground state.", "The gap in r²SCAN is typically 20 to 30% too narrow, by our tests."], "structure": {"cell": {"a": 2.938, "b": 7.688, "c": 22.99}, "sites": [["Al", "2a", 0, -0.003, 0], ["Al", "2a", 0, 0.0632, 0.1306], ["Al", "2a", 0, 0.1047, 0.7964], ["Al", "2a", 0, 0.4414, 0.6987], ["Al", "2a", 0, 0.4845, 0.825], ["Al", "2b", 0.5, 0.2684, 0.5858], ["Al", "2b", 0.5, 0.2302, 0.2442], ["Al", "2b", 0.5, 0.2459, 0.9108], ["Si", "2a", 0, 0.3737, 0.0292], ["O", "2a", 0, 0.1611, 0.8708], ["O", "2a", 0, 0.1587, 0.1964], ["O", "2a", 0, 0.2028, 0.5352], ["O", "2a", 0, 0.1802, 0.0597], ["O", "2a", 0, 0.3202, 0.7657], ["O", "2a", 0, 0.3447, 0.6295], ["O", "2a", 0, 0.3165, 0.2896], ["O", "2a", 0, 0.3426, 0.9605], ["O", "2b", 0.5, 0.0059, 0.2797], ["O", "2b", 0.5, 0.0523, 0.6199], ["O", "2b", 0.5, 0.0488, 0.964], ["O", "2b", 0.5, 0.4492, 0.8653], ["O", "2b", 0.5, 0.4409, 0.2008], ["O", "2b", 0.5, 0.4699, 0.0471]], "relaxed_in": "r²SCAN", "starting_structure": "a calculated one from the Materials Project"}, "values": {"formation_energy_with_its_atom_put_in_its_element_eV": null, "element_as": null, "change_of_net_moment_muB": null}, "ground_state": {"method": "r²SCAN", "program": "dft", "energy_above_hull_meV_per_atom": 104, "magnetic_order": "none"}, "notes_on_the_results": {"notes": ["Its energy isn't settled. Of the 139 atoms over 5.1 Å away, it moves 1 by more than the 0.5 Å that is allowed. The largest such move is O's 0.54 Å, so the supercell may be too small for it, or the crystal unstable. With the atom put back, the supercell doesn't return to the crystal's state, but stays 0.70 eV above it. In a supercell of 184 atoms that repeats every 9.7 Å, the calculation gave 11.69 eV for the vacancy, against Si (space group Fd-3m). Relaxed again without the vacancy, the supercell stays 0.70 eV above the undistorted crystal, so the vacancy is set against the undistorted one, with only 0.05 eV taken off for that. A lone vacancy's energy in this crystal may be very different, so nothing here counts as a value. A learned potential (PET-OMat) gave DFT its first guess. Nine further starting structures for DFT had a new bond or two between the vacancy's anions, or one anion moved into the empty site. One of the second kind gave the lowest form."]}, "run_times": {"this_property": ["Choice of a supercell: 1 s on 16 vCPUs (Intel Xeon).", "The learned potential PET-OMat, relaxations of a supercell with a vacancy (183 atoms, 1 defect position): 3.5 min on 16 vCPUs (AMD EPYC).", "r²SCAN relaxation in a fixed cell, 19 runs (4 k-points): from 41 s (183 atoms, 8 steps) to 10 min (183 atoms, spin-polarised, 18 steps) on 16 vCPUs, summing to 65 min.", "r²SCAN single point, 27 runs: from 31 s (183 atoms, 4 k-points) to 5.5 min (183 atoms, 4 k-points, spin-polarised) on 16 vCPUs, summing to 50 min.", "r²SCAN single point, 2 runs (46 atoms): 72 s (32 k-points) and 1.8 min (16 k-points) on 4 vCPUs (Intel Xeon).", "Together these used 32 vCPU-hours.", "Its runs, timed or not, include those on the perfect crystal, but not any shared ones behind its element's energy."]}}